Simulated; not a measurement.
{"formula": "LiTaF6", "space_group": "R-3", "property": "phonon spectrum", "method": {"name": "harmonic phonons by finite displacements in r²SCAN", "program": "The DFT code for the forces and phonopy 4.13 for the interpolation, with our own scripts for the force constants and sums", "known_error": "In our tests of r²SCAN on insulators without moments, the highest optical frequency at Γ, without any longitudinal shift, was typically 1.3% from the measured one (91 crystals) and the entropy at 298 K 1.2% (62), with nine in ten within about 6 and 4%, but one soft polar mode was 30% too low."}, "notes": ["The force constants are from frozen waves at 4 distinct wavevectors, on a superlattice that is at least 10 Å across.", "The LO–TO splitting is from Born charges and ε∞ found by perturbation theory with r²SCAN.", "The sums over the modes are given whether or not the crystal survives to each temperature, and leave out anharmonicity and thermal expansion.", "An instability between the calculated wavevectors could be missed, as could a weak one to a uniform strain.", "The Debye temperature is that of a Debye spectrum with the same mean frequency, and can lie far from the usual one, which rests on the sound waves.", "The dispersion's lines are in the reciprocal axes of the conventional cell, and run from Γ up to the wave that doubles the primitive cell. A point with * is interpolated, which is least sure for the lowest branches, and can make a real mode imaginary. At ζ = 0 the longitudinal modes have their shift for that direction.", "Wavevectors q are in the reciprocal axes of the conventional cell.", "The values leave out spin–orbit coupling.", "The remaining notes are on the crystal's structure and ground state.", "The gap of a halide in r²SCAN is typically 25 to 35% too narrow, by our tests.", "With spin–orbit coupling a gap in r²SCAN is usually too narrow, so it needn't be nearer the real one than the gap without."], "values": {"has_imaginary_modes": false, "highest_frequency_cm-1": 704, "optical_frequencies_at_gamma_cm-1": [80, 80, 124, 147, 147, 167, 206, 207, 207, 288, 288, 290, 319, 319, 325, 573, 573, 577, 578, 578, 703], "frequencies_at_zone_boundary_cm-1": {"q = (0, 1/2, 1)": [50, 51, 79, 90, 123, 126, 145, 147, 171, 198, 214, 218, 257, 269, 294, 330, 333, 349, 577, 585, 587, 612, 628, 696], "q = (1/2, 0, 1/2)": [56, 61, 82, 90, 104, 114, 133, 159, 176, 213, 233, 256, 258, 267, 283, 326, 330, 395, 554, 559, 590, 596, 663, 701], "q = (0, 0, 3/2)": [58, 58, 87, 99, 99, 123, 160, 160, 166, 217, 217, 253, 267, 269, 269, 325, 325, 410, 555, 555, 590, 590, 674, 701]}, "dispersion_cm-1": {"(ζ, 0, 0)": {"ζ = 0": [0, 0, 0, 80, 80, 124, 147, 148, 167, 206, 207, 241, 288, 288, 290, 319, 325, 391, 573, 577, 578, 578, 673, 703], "ζ = 3/8*": [45, 54, 69, 88, 102, 110, 143, 156, 173, 208, 221, 242, 268, 272, 286, 328, 333, 385, 562, 565, 589, 592, 661, 703], "ζ = 3/4*": [53, 63, 80, 91, 105, 117, 147, 166, 170, 206, 220, 239, 265, 271, 282, 320, 343, 381, 556, 575, 581, 601, 661, 699], "ζ = 9/8*": [46, 58, 75, 92, 98, 122, 157, 159, 166, 212, 215, 239, 270, 273, 280, 325, 328, 396, 561, 564, 587, 591, 670, 700], "ζ = 3/2": [50, 51, 79, 90, 123, 126, 145, 147, 171, 198, 214, 218, 257, 269, 294, 330, 333, 349, 577, 585, 587, 612, 628, 696]}, "(ζ, ζ, 0)": {"ζ = 0": [0, 0, 0, 80, 80, 124, 147, 148, 167, 206, 207, 241, 288, 288, 290, 319, 325, 391, 573, 577, 578, 578, 673, 703], "ζ = 1/6*": [30, 47, 58, 85, 92, 114, 146, 157, 170, 208, 213, 242, 272, 282, 283, 324, 336, 386, 559, 576, 582, 590, 665, 704], "ζ = 1/4*": [49, 61, 78, 92, 104, 106, 146, 158, 166, 213, 218, 242, 266, 276, 278, 324, 343, 375, 555, 576, 590, 592, 657, 701], "ζ = 1/3*": [61, 66, 80, 97, 109, 112, 149, 155, 163, 212, 217, 232, 268, 272, 278, 326, 346, 358, 559, 578, 592, 600, 647, 698], "ζ = 1/2": [50, 51, 79, 90, 123, 126, 145, 147, 171, 198, 214, 218, 257, 269, 294, 330, 333, 349, 577, 585, 587, 612, 628, 696]}, "(0, 0, ζ)": {"ζ = 0": [0, 0, 0, 80, 80, 124, 147, 147, 167, 207, 207, 243, 288, 288, 290, 319, 319, 404, 573, 573, 578, 578, 674, 703], "ζ = 3/8*": [22, 22, 33, 83, 83, 124, 149, 149, 167, 208, 208, 244, 285, 285, 287, 320, 320, 405, 568, 568, 583, 583, 674, 702], "ζ = 3/4*": [40, 40, 61, 89, 89, 124, 154, 154, 165, 211, 211, 246, 279, 279, 280, 322, 322, 407, 561, 561, 587, 587, 674, 702], "ζ = 9/8*": [53, 53, 80, 96, 96, 124, 158, 158, 165, 215, 215, 250, 272, 272, 272, 324, 324, 409, 557, 557, 590, 590, 674, 701], "ζ = 3/2": [58, 58, 87, 99, 99, 123, 160, 160, 166, 217, 217, 253, 267, 269, 269, 325, 325, 410, 555, 555, 590, 590, 674, 701]}}, "density_of_states": {"bin_width_cm-1": 40, "percent_of_modes": [1, 10, 12, 8, 5, 11, 10, 4, 9, 3, 0, 0, 0, 2, 14, 2, 4, 4]}, "mean_frequency_cm-1": 298, "mean_frequency_by_element_cm-1": {"Li": 332, "Ta": 178, "F": 313}, "debye_temperature_of_the_mean_frequency_K": 572, "widest_gap_cm-1": 144, "branch_groups": [{"branches": 6, "range_cm-1": [0, 126], "kinetic_energy_percent": {"F": 66, "Ta": 33}}, {"branches": 3, "range_cm-1": [133, 176], "kinetic_energy_percent": {"F": 97}}, {"branches": 6, "range_cm-1": [198, 294], "kinetic_energy_percent": {"F": 86}}, {"branches": 3, "range_cm-1": [319, 410], "kinetic_energy_percent": {"Li": 83, "F": 16}}, {"branches": 4, "range_cm-1": [554, 612], "kinetic_energy_percent": {"F": 90}}, {"branches": 1, "range_cm-1": [628, 674], "kinetic_energy_percent": {"F": 87, "Ta": 12}}, {"branches": 1, "range_cm-1": [695, 704], "kinetic_energy_percent": {"F": 99}}], "zero_point_energy_meV_per_atom": 55.5, "vibrational_free_energy_meV_per_atom": {"50 K": 55, "100 K": 52, "200 K": 39, "298 K": 17, "600 K": -89, "1000 K": -285}, "vibrational_entropy_J_per_K_mol_atoms": {"50 K": 2.8, "100 K": 8.1, "200 K": 17.8, "298 K": 25.3, "600 K": 40.7, "1000 K": 53.0}, "isochoric_heat_capacity_J_per_K_mol_atoms": {"50 K": 5.0, "100 K": 10.6, "200 K": 17.1, "298 K": 20.3, "600 K": 23.5, "1000 K": 24.4}, "isochoric_specific_heat_at_298_K_J_per_g_K": 0.538, "mean_on_site_force_constant_N_per_m": {"Li": 47, "Ta": 740, "F": 159}, "rms_displacement_along_one_axis_at_298_K_Å": {"Li": 0.139, "Ta": 0.105, "F": 0.145}, "rms_displacement_along_one_axis_at_0_K_Å": {"Li": 0.09, "Ta": 0.035, "F": 0.07}, "rms_displacement_by_axis_at_298_K_Å": {"Li": {"c": 0.134, "perpendicular to c": 0.142}, "Ta": {"c": 0.099, "perpendicular to c": 0.108}, "F": {"c": 0.142, "perpendicular to c": 0.147}}}, "structure": {"cell": {"a": 5.205, "c": 13.618}, "sites": [["Li", "3a", 0, 0, 0], ["Ta", "3b", 0, 0, 0.5], ["F", "18f", 0.0088, 0.4023, 0.2475]], "relaxed_in": "r²SCAN", "starting_structure": "a calculated one from the Materials Project"}, "ground_state": {"method": "r²SCAN", "program": "dft", "energy_above_hull_meV_per_atom": 0, "magnetic_order": "none"}, "notes_on_the_results": {"notes": ["The optical frequencies at Γ are without the shift of the longitudinal modes, which takes none above the highest.", "The zone's boundary is listed only where a wave doubles the cell. The softest mode there has 65% of its kinetic energy on Ta and 33% on F. F moves furthest."]}, "run_times": {"this_property": ["r²SCAN single point, 43 runs: from 5 s (8 atoms, 128 k-points) to 22 s (16 atoms, 64 k-points) on 4 vCPUs (AMD EPYC), summing to 11 min.", "r²SCAN DFPT permittivity and Born charges with their ground state (8 atoms, 98 k-points, further k-points of its own for the field's response): 7 s on 16 vCPUs (AMD EPYC).", "phonopy, phonon spectrum and thermal properties from given force constants (8 atoms): 4 s on 4 vCPUs (Intel Xeon).", "phonopy, phonon density of states from given force constants (8 atoms): 2 s on 4 vCPUs (Intel Xeon).", "phonopy, phonon dispersion from given force constants (8 atoms): 2 s on 4 vCPUs (Intel Xeon).", "Together these used 47 vCPU-minutes."]}}